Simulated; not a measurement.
{"formula": "V2Pd13", "space_group": "P-1", "property": "relaxed structure and formation energy", "method": {"name": "r²SCAN", "program": "dft", "known_error": "On magnetic metals in our tests, it missed measured formation enthalpies by 0.08 eV per atom and volumes by 2% on average. Its competing phases and elements may have used any of our builds. Put on one zero, their energies agreed within 0.13 meV per atom in nine of ten, but about one magnetic run in fifty ended in another state."}, "notes": ["A learned potential took the relaxation's first steps, and DFT finished it. No distortion of lower symmetry was looked for, except any that an order of spins or orbitals brings, so the crystal may be unstable against one.", "The hull is built from a list of measured and predicted phases of these elements, in the same method. Most of those were relaxed by a learned potential and then loosely by DFT, which in a few left the potential's cell as it was.", "In our tests the cohesive energies of 22 transition metals missed by 0.4 eV per atom on average, and a compound carries its elements' errors in proportion.", "The states at the Fermi level are averaged over about 0.1 eV.", "A label such as Pd1 counts that element's sites, in the structure's order.", "The formation energy is relative to bcc V and fcc Pd (ferromagnetic in r²SCAN, unlike the real metal; the moments lower that metal by about 10 meV per Pd atom).", "Our list of phases has no other structure of this formula, so none was compared.", "r²SCAN can give a metal moments that are too large, or that the real one lacks, and can choose the wrong order."], "caution": "Some of these results are doubtful; see the notes after them.", "values": {"formation_energy_eV_per_atom": -0.174, "energy_above_hull_meV_per_atom": 20, "cohesive_energy_eV_per_atom": 4.35, "band_gap_eV": 0.0, "states_at_fermi_level_per_eV_per_atom": 0.88, "unenhanced_sommerfeld_coefficient_mJ_per_K2_per_mol_of_atoms": 2.07, "density_g_per_cm3": 11.2, "volume_Å3_per_atom": 14.69, "magnetic_order": "antiferromagnetic", "kind_of_order_is_decided_in_this_method": false, "net_moment_μB_per_formula_unit": 0.0, "dimensions_of_bonding": 3, "is_polar": false, "nearest_neighbours_Å": {"V–Pd": 2.65, "Pd–Pd": 2.68}, "neighbours": {"V": "11 Pd at 2.65 to 2.79 Å and 1 V at 2.87 Å [cuboctahedron]", "Pd1 and Pd4": "12 Pd at 2.75 to 2.84 Å [cuboctahedron]", "Pd2": "2 V at 2.68 Å and 10 Pd at 2.69 to 2.80 Å [cuboctahedron]", "Pd3": "2 V at 2.68 Å and 10 Pd at 2.68 to 2.88 Å [cuboctahedron]", "Pd5 and Pd6": "9 Pd at 2.68 to 2.79 Å and 3 V at 2.69 to 2.79 Å [cuboctahedron]", "Pd7": "1 V at 2.65 Å and 11 Pd at 2.74 to 2.88 Å [cuboctahedron]"}, "lowest_mixture_of_other_formulas": [{"formula": "VPd8", "space_group": "I4/mmm", "share_of_atoms": 0.6, "formation_energy_eV_per_atom": -0.173, "structure_is_by_analogy": true}, {"formula": "VPd5", "space_group": "Cmmm", "share_of_atoms": 0.4, "formation_energy_eV_per_atom": -0.224, "structure_is_from": "Alexandria"}], "energy_above_that_mixture_meV_per_atom": 20}, "structure": {"cell": {"a": 4.762, "b": 6.194, "c": 8.181, "alpha": 72.49, "beta": 73.4, "gamma": 82.56}, "sites": [["V", "2i", 0.1394, 0.7935, 0.4645], ["Pd", "1a", 0, 0, 0], ["Pd", "2i", 0.062, 0.405, 0.7261], ["Pd", "2i", 0.1966, 0.1925, 0.2138], ["Pd", "2i", 0.2659, 0.6005, 0.9336], ["Pd", "2i", 0.3218, 0.003, 0.6598], ["Pd", "2i", 0.4022, 0.3978, 0.4026], ["Pd", "2i", 0.4638, 0.8007, 0.1408]], "relaxed_in": "r²SCAN", "before_relaxation": {"source": "a calculated one from the Alexandria database", "space_group": "P-1", "cell": {"a": 4.807, "b": 6.253, "c": 8.209, "alpha": 72.38, "beta": 73.63, "gamma": 82.49}, "sites": [["V", "2i", 0.1446, 0.7841, 0.4633], ["Pd", "1a", 0, 0, 0], ["Pd", "2i", 0.0608, 0.4054, 0.7264], ["Pd", "2i", 0.1973, 0.1903, 0.2181], ["Pd", "2i", 0.2661, 0.6004, 0.9338], ["Pd", "2i", 0.3163, 0.0035, 0.6564], ["Pd", "2i", 0.4014, 0.4011, 0.4029], ["Pd", "2i", 0.4643, 0.8025, 0.1411]]}}, "notes_on_the_results": {"notes": ["The relaxed crystal is itself among the listed phases, one from Alexandria.", "The magnetic order is undecided, since the lowest states are too close to rank with confidence."]}, "run_times": {"relaxation_and_ground_state": ["The learned potential PET-OMat, first guess at the structure, which DFT may not use (15 atoms): 8 s on 4 vCPUs (AMD EPYC).", "r²SCAN single point (15 atoms, 45 k-points, spin-polarised): 40 s on 4 vCPUs (AMD EPYC).", "r²SCAN single point, 26 runs: from 12 s (15 atoms, 216 k-points, light settings) to 2.9 min (30 atoms, 120 k-points, spin-polarised, light settings) on 16 vCPUs, summing to 31 min.", "r²SCAN relaxation (15 atoms, 168 k-points, spin-polarised, 5 steps): 55 s on 16 vCPUs (AMD EPYC).", "r²SCAN single point with band energies, 2 runs (30 atoms, 240 k-points, bands at 149 k-points, spin-polarised): 4.2 to 5.0 min each on 16 vCPUs (AMD EPYC).", "Together these used 11 vCPU-hours."]}}